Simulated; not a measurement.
{"case": "Sb in place of Ge or Si at the interface of NiSi₀.₅Ge₀.₅(010) on Si₀.₅Ge₀.₅(001)", "method": "The results below are calculated by density functional theory, and not measured. Each follows the name of its functional. The learned potential PET-MAD relaxed 297 starting structures. From its lowest and displacements of the best, r²SCAN in our DFT code (PAW, 500 eV, Gaussian smearing of 0.1 eV) relaxed 27 to 0.02 eV/Å on a shifted 3×3 k-mesh, and gave the listed sites' values on 5×5. The slab has a dipole correction. Its two ends are held, at the distance that PET-MAD's relaxation or else the clean cell gave, unless r²SCAN's stress across it was over 0.3 GPa and so reset that. HSE06, also in our DFT code, ran on the whole cell at r²SCAN's structures. Its value is its difference from r²SCAN on 3×3, added to r²SCAN's. Taking that on 2×2 instead moves the energies and shifts that are given by up to 0.02 eV. For 5 of HSE06's sites our DFT code warned that a state with a gap or unpaired electrons might lie lower, which wasn't pursued. Band edges are the bulk crystal's in the same functional, placed in the cell by the potential at its atoms. For the lower density, only each region's lowest site, and any undistorted rival of a distorted one, were relaxed again by r²SCAN in a wider cell, with spin where they had it and values on 3×3. The meshes leave a change of under about 0.03 eV between the densities unresolved. A site has spin only where a moment is given. Nothing has spin–orbit coupling.", "check_against_measurements": "This method failed its check against measurements: r²SCAN missed 14 segregation and partition energies at silicides and germanides by 0.46 eV (root mean square), against 0.28 eV for guessing zero, though nearly all of those rest on one study each and about half weren't at equilibrium. Its shifts at the lowest site missed 22 measured changes in the effective barrier, mostly at unknown densities of dopant, by 0.26 eV, against 0.29 eV for guessing no change, and had the right sign for only 11 of the 15 that were 0.1 eV or more. No measurement tested the segregation energy from the semiconductor's interior, which site is lowest, the barriers themselves, or any value in HSE06 or at the lower density.", "numerical_checks": "In 24 cases at contacts, r²SCAN single points in VASP came within 0.08 eV of our DFT code's for one segregation energy each and any shift, and a finer k-mesh moved those by up to 0.04 eV. A longer search found no lower site for that energy but for a form of Se in Si that only a dense sheet can take. A slab thinner by a fifth moved four dopants' energies at one contact by up to 0.07 eV from the semiconductor's interior and 0.13 eV from the metal's.", "limits": "This is one ordered interface at 0 K, with one dopant atom in each cell. It has no steps, dislocations, vacancies, clusters or second phases, which can dominate a real sample, and nothing tests whether so much of the dopant would dissolve.", "interface": "Calculated figures here are r²SCAN's, unless another method is named. NiSi₀.₅Ge₀.₅ (MnP type, with a = 5.21, b = 3.38 and c = 5.72 Å before straining) is laid with its (010) face on Si₀.₅Ge₀.₅(001), and its [1 0 0] direction along the semiconductor's [1 0 0]. The semiconductor has r²SCAN's own lattice, and the contact is strained to fit it, by +6.4% along that direction and −3.0% across it. This orientation was picked because it fits a small cell, and needn't be the one in which a real film grows. The SiGe is an ordered stand-in for the random alloy, in which every atom has two Si and two Ge neighbours. The contact's Si and Ge are ordered too. The Si₀.₅Ge₀.₅ ends in a plane of 2 Ge and 2 Si. The next plane has 2 Si, and the one over it 4 Ni, 2 Si and 2 Ge. At the interface, 2 Si lie off the contact's own sites, and are counted with it. The bonds from the semiconductor to the contact, up to 1.2 times the sum of the covalent radii, are 4 Si–Ni of 2.39 to 2.43 Å, 2 Ge–Si of 2.46 Å, 2 Ge–Ni of 2.46 Å and 2 Si–Si of 2.36 to 2.37 Å. The slab has 29 Å of the semiconductor under 16 Å of the contact. The contact's far face is held on the strained crystal's sites, and is bare. Hydrogen closes every bond of the semiconductor's far face. The learned potential PET-MAD searched over where each crystal ends and how the two lie, with single atoms of Ni and Si added or removed, and r²SCAN relaxed 10 of its lowest structures. The lowest of those was taken. Short anneals with that potential then found no lower arrangement of the same atoms. The search may have missed a lower structure, and kept only abrupt ones, so any mixing or further reaction of the two crystals is left out. The structure wasn't compared with a measured one.", "definitions": "The segregation energy is that of the cell with Sb on the lowest site found at the interface, less that with it on the lowest found in one side's interior, both in place of Ge or Si. It is negative where the dopant prefers the interface, which reaches from about 3.8 Å under the boundary to 4.1 Å over it. The boundary is the height at which Si₀.₅Ge₀.₅, below, meets NiSi₀.₅Ge₀.₅. The energies in sites count from that lowest site at the interface. Every cell is neutral and has one dopant, so in an interior too the dopants form a sheet. Its carriers can pass to the other side, 1 to 2 nm away, so that reference isn't a bulk crystal's at a set Fermi level. The shift is the doped cell's barrier for electrons less the clean cell's, from the electrostatic potential at the deep atoms of each side, so that it includes any band bending in the first 1 to 2 nm. The barrier for holes changes by as much the other way. A barrier lies between the Fermi level and a band edge of bulk Si₀.₅Ge₀.₅, and is negative where the Fermi level is in that band. Sb was also tried in place of Ni or as an interstitial, with DFT only where the potential put that near the lowest. Sites that replace different atoms are compared at the chemical potentials that the crystals Si, Ge and Ni₂SiGe set.", "warnings": ["Some of these results are doubtful; see the notes after them."], "dopant_density_in_1e14_per_cm2": 1.62, "segregation_energy_eV": {"from the interior of Si₀.₅Ge₀.₅": {"r2SCAN": -0.86, "HSE06": -0.94}, "from the interior of NiSi₀.₅Ge₀.₅": {"r2SCAN": -0.55, "HSE06": -0.5}}, "electron_barrier_shift_eV": {"r2SCAN": -0.17, "HSE06": -0.23}, "lowest_site_at_the_interface": {"relaxed_in": "r2SCAN", "place": "the first atomic layer of Si₀.₅Ge₀.₅", "sort": "in place of Ge", "height_over_the_boundary_A": -0.4, "neighbours": "1 Ni at 2.57 Å, 2 Si at 2.57 to 2.59 Å and 1 Ge at 2.64 Å", "replaces_atom": 83}, "partition_energy_eV": {"inside NiSi₀.₅Ge₀.₅ less inside Si₀.₅Ge₀.₅": {"r2SCAN": -0.31, "HSE06": -0.44}}, "barriers_eV": {"r2SCAN": {"clean": {"for electrons": 0.54, "for holes": 0.06}, "doped": {"for electrons": 0.37, "for holes": 0.23}}, "HSE06": {"clean": {"for electrons": 0.73, "for holes": 0.19}, "doped": {"for electrons": 0.5, "for holes": 0.42}}}, "at_a_lower_density_in_r2SCAN": {"dopant_density_in_1e14_per_cm2": 0.81, "segregation_energy_eV": {"from the interior of Si₀.₅Ge₀.₅": -0.75, "from the interior of NiSi₀.₅Ge₀.₅": -0.61}, "electron_barrier_shift_eV": -0.09, "neighbours_at_the_interface": "2 Si at 2.58 to 2.60 Å, 1 Ni at 2.59 Å and 1 Ge at 2.65 Å"}, "sites": [{"relaxed_in": "r2SCAN", "place": "the interior of Si₀.₅Ge₀.₅", "sort": "in place of Si", "height_over_the_boundary_A": -15.7, "neighbours": "2 Si at 2.58 Å and 2 Ge at 2.62 Å", "replaces_atom": 44, "counts_as_the_interface": false, "energy_eV": {"r2SCAN": 0.89}, "raises_the_upper_ends_levels_against_the_lowers_by_eV": {"r2SCAN": 0.69}}, {"relaxed_in": "r2SCAN", "place": "the interior of Si₀.₅Ge₀.₅", "sort": "in place of Ge", "height_over_the_boundary_A": -15.7, "neighbours": "2 Si at 2.58 Å and 2 Ge at 2.62 Å", "replaces_atom": 46, "counts_as_the_interface": false, "energy_eV": {"r2SCAN": 0.86, "HSE06": 0.94}, "raises_the_upper_ends_levels_against_the_lowers_by_eV": {"r2SCAN": 0.68}}, {"relaxed_in": "r2SCAN", "place": "the seventh atomic layer of Si₀.₅Ge₀.₅", "sort": "in place of Si", "height_over_the_boundary_A": -8.7, "neighbours": "2 Si at 2.57 Å and 2 Ge at 2.62 Å", "replaces_atom": 55, "counts_as_the_interface": false, "energy_eV": {"r2SCAN": 0.72}, "raises_the_upper_ends_levels_against_the_lowers_by_eV": {"r2SCAN": 0.62}}, {"relaxed_in": "r2SCAN", "place": "the third atomic layer of Si₀.₅Ge₀.₅", "sort": "in place of Ge", "height_over_the_boundary_A": -3.1, "neighbours": "2 Si at 2.56 to 2.58 Å and 2 Ge at 2.63 to 2.64 Å", "replaces_atom": 81, "counts_as_the_interface": true, "energy_eV": {"r2SCAN": 0.3, "HSE06": 0.28}, "electron_barrier_shift_eV": {"r2SCAN": -0.49, "HSE06": -0.61}}, {"relaxed_in": "r2SCAN", "place": "the second atomic layer of Si₀.₅Ge₀.₅", "sort": "in place of Si", "height_over_the_boundary_A": -1.8, "neighbours": "2 Si at 2.56 to 2.61 Å and 2 Ge at 2.61 to 2.67 Å", "replaces_atom": 80, "counts_as_the_interface": true, "energy_eV": {"r2SCAN": 0.13, "HSE06": 0.11}, "electron_barrier_shift_eV": {"r2SCAN": -0.32, "HSE06": -0.39}}, {"relaxed_in": "r2SCAN", "place": "the second atomic layer of Si₀.₅Ge₀.₅", "sort": "in place of Ge", "height_over_the_boundary_A": -1.8, "neighbours": "2 Si at 2.57 to 2.62 Å and 2 Ge at 2.62 to 2.67 Å", "replaces_atom": 82, "counts_as_the_interface": true, "energy_eV": {"r2SCAN": 0.14}, "electron_barrier_shift_eV": {"r2SCAN": -0.31}}, {"relaxed_in": "r2SCAN", "place": "the first atomic layer of Si₀.₅Ge₀.₅", "sort": "in place of Si", "height_over_the_boundary_A": -0.5, "neighbours": "2 Si at 2.56 to 2.60 Å, 2 Ni at 2.60 to 2.68 Å and 1 Ge at 2.66 Å", "replaces_atom": 94, "counts_as_the_interface": true, "energy_eV": {"r2SCAN": 0.23}, "electron_barrier_shift_eV": {"r2SCAN": -0.18}}, {"relaxed_in": "r2SCAN", "place": "the first atomic layer of Si₀.₅Ge₀.₅", "sort": "in place of Ge", "height_over_the_boundary_A": -0.4, "neighbours": "1 Ni at 2.57 Å, 2 Si at 2.57 to 2.59 Å and 1 Ge at 2.64 Å", "replaces_atom": 83, "counts_as_the_interface": true, "energy_eV": {"r2SCAN": 0.0, "HSE06": 0.0}, "electron_barrier_shift_eV": {"r2SCAN": -0.17, "HSE06": -0.23}}, {"relaxed_in": "r2SCAN", "place": "the interior of NiSi₀.₅Ge₀.₅", "sort": "in place of Ge", "height_over_the_boundary_A": 8.2, "neighbours": "6 Ni at 2.45 to 2.56 Å and 2 Ge at 2.92 Å", "replaces_atom": 138, "counts_as_the_interface": false, "energy_eV": {"r2SCAN": 0.55, "HSE06": 0.5}}, {"relaxed_in": "r2SCAN", "place": "the interior of NiSi₀.₅Ge₀.₅", "sort": "in place of Ge", "height_over_the_boundary_A": 9.9, "neighbours": "6 Ni at 2.45 to 2.57 Å and 2 Ge at 2.92 Å", "replaces_atom": 136, "counts_as_the_interface": false, "energy_eV": {"r2SCAN": 0.56}}], "change_in_an_electrons_potential_energy": {"about": "In r²SCAN, with the dopant on that lowest site: the median over the other atoms in slices of 4 Å, against the deep atoms of Si₀.₅Ge₀.₅.", "height_over_the_boundary_A": [-29, -25, -22, -19, -14, -10, -6, -2, 2, 6, 10, 14, 16], "eV": [0.0, 0.0, 0.0, 0.0, 0.0, 0.0, -0.01, -0.02, 0.16, 0.17, 0.17, 0.17, 0.17]}, "structures": {"about": "Cartesian positions in Å, both relaxed in r²SCAN. The doped one has the lowest site at the interface, and began from PET-MAD's relaxed structure. Atoms count from 1.", "cell": [[5.5488, 5.5488, 0.0], [-5.5488, 5.5488, 0.0], [0.0, 0.0, 60.2938]], "boundary_z": 37.36, "held_atoms": [1, 2, 3, 5, 17, 18, 19, 21, 33, 34, 35, 36, 37, 38, 39, 40, 147, 148, 149, 150, 151, 152, 153, 154, 171, 172, 173, 174, 175, 176, 177, 178], "clean": ["Si -1.590 3.885 7.855", "Ge 1.138 6.714 7.809", "Si -0.009 8.303 9.163", "Si -1.347 6.919 10.535", "Ge -2.717 5.565 9.111", "Ge -4.166 4.169 10.511", "Si -0.037 11.057 11.913", "Si -1.368 9.674 13.301", "Ge -2.756 8.297 11.906", "Ge 1.344 1.359 13.294", "Si -0.036 2.744 14.689", "Si 4.181 6.907 16.076", "Ge 2.797 5.523 14.682", "Ge 1.349 4.136 16.073", "Si -0.036 5.521 17.464", "Ge -2.752 2.748 17.463", "Si -1.590 9.435 7.854", "Ge 1.139 1.164 7.810", "Si -0.009 2.753 9.164", "Si -1.348 1.370 10.536", "Ge 2.831 5.565 9.110", "Ge 1.383 4.169 10.510", "Si -0.037 5.508 11.912", "Si -1.368 4.126 13.301", "Ge 2.793 8.297 11.907", "Ge 1.344 6.908 13.294", "Si -0.036 8.292 14.689", "Si -1.368 6.907 16.076", "Ge -2.752 5.523 14.682", "Ge 1.349 9.684 16.073", "Si 5.512 5.521 17.464", "Ge -2.752 8.297 17.463", "H -2.657 2.882 7.624", "H -1.137 4.275 6.495", "H 0.102 5.608 7.579", "H 1.543 7.179 6.412", "H -2.655 8.431 7.624", "H -1.137 9.824 6.493", "H -5.445 5.607 7.578", "H 1.546 1.631 6.413", "Si -1.367 4.136 18.853", "Ge 1.347 6.911 18.852", "Si -0.037 8.299 20.242", "Si -1.368 6.912 21.629", "Ge -2.753 5.524 20.241", "Ge 1.348 9.687 21.631", "Si 5.511 5.527 23.019", "Si -1.368 9.689 24.408", "Ge -2.752 8.299 23.020", "Ge 1.347 1.365 24.409", "Si -0.036 2.755 25.797", "Si -1.370 1.367 27.179", "Ge 2.793 5.524 25.797", "Ge 1.348 4.139 27.194", "Si -0.043 5.535 28.571", "Ge -2.749 2.747 28.579", "Si -1.367 9.684 18.853", "Ge 1.347 1.362 18.852", "Si -0.037 2.750 20.242", "Si -1.368 1.363 21.629", "Ge 2.796 5.524 20.241", "Ge 1.348 4.138 21.631", "Si -0.038 5.527 23.019", "Si -1.368 4.140 24.408", "Ge -2.752 2.750 23.020", "Ge 1.347 6.914 24.409", "Si -0.036 8.304 25.797", "Si -1.370 6.916 27.179", "Ge -2.756 5.525 25.797", "Ge 1.348 9.688 27.194", "Si 5.505 5.535 28.571", "Ge -2.749 8.296 28.579", "Si -1.367 4.146 29.961", "Ge 1.342 6.914 29.967", "Si -0.027 8.324 31.353", "Si -1.376 6.922 32.689", "Ge -2.772 5.510 31.353", "Ge 1.355 9.680 32.797", "Si 5.473 5.579 34.106", "Si -1.346 9.719 35.506", "Ge -2.712 8.254 34.162", "Ge 1.330 1.344 35.553", "Ge 2.514 5.207 36.939", "Si -1.367 9.695 29.961", "Ge 1.342 1.365 29.967", "Si -0.027 2.775 31.354", "Si -1.376 1.373 32.690", "Ge 2.777 5.510 31.353", "Ge 1.355 4.131 32.797", "Si -0.076 5.579 34.106", "Si -1.345 4.170 35.506", "Ge -2.712 2.705 34.162", "Ge 1.329 6.893 35.553", "Si 0.126 8.510 36.950", "Ge -3.035 5.207 36.939", "Ni 1.538 3.788 38.689", "Ni -1.284 6.700 40.695", "Ni 1.530 6.017 40.665", "Ni -1.062 8.659 39.070", "Si -2.990 7.413 39.230", "Ge 3.211 4.427 40.534", "Si 0.555 8.156 40.624", "Ge -0.123 5.308 39.091", "Ni 1.555 3.832 42.319", "Ni -1.299 6.717 43.904", "Ni 1.560 6.010 43.958", "Ni -1.167 8.699 42.245", "Si -2.988 7.287 42.316", "Ge 3.292 4.428 43.939", "Si 0.515 8.112 43.940", "Ge -0.180 5.383 42.304", "Ni 1.538 9.337 38.689", "Ni 4.265 6.700 40.695", "Ni -4.019 6.016 40.665", "Ni -1.062 3.110 39.070", "Si 2.559 7.413 39.230", "Ge -2.337 4.427 40.534", "Si 0.555 2.607 40.624", "Ge -0.123 10.857 39.092", "Ni 1.555 9.380 42.319", "Ni 4.250 6.717 43.904", "Ni -3.989 6.010 43.958", "Ni -1.167 3.150 42.245", "Si 2.561 7.287 42.317", "Ge -2.257 4.428 43.939", "Si 0.515 2.564 43.940", "Ge 5.369 5.383 42.304", "Si 0.126 2.961 36.950", "Si -1.284 6.764 37.699", "Si 4.265 6.764 37.699", "Ni 1.523 3.834 45.580", "Ni -1.302 6.710 47.252", "Ni 1.559 6.010 47.202", "Ni -1.153 8.676 45.592", "Si -2.967 7.288 45.583", "Ge 3.282 4.439 47.228", "Si 0.526 8.109 47.226", "Ge -0.205 5.415 45.582", "Ni 1.542 3.829 48.861", "Ni -1.299 6.710 50.478", "Ni 1.558 6.006 50.496", "Ni -1.157 8.685 48.873", "Si -2.993 7.278 48.860", "Ge 3.280 4.440 50.534", "Si 0.532 8.105 50.523", "Ge -0.179 5.393 48.862", "Ni 1.543 3.827 52.151", "Ni -1.289 6.707 53.794", "Ni 1.575 6.005 53.794", "Ni -1.142 8.674 52.151", "Si -2.969 7.275 52.151", "Ge 3.293 4.431 53.794", "Si 0.537 8.106 53.794", "Ge -0.176 5.402 52.151", "Ni 1.523 9.382 45.580", "Ni 4.247 6.710 47.252", "Ni -3.990 6.010 47.202", "Ni -1.153 3.127 45.592", "Si 2.582 7.288 45.583", "Ge -2.267 4.439 47.228", "Si 0.526 2.560 47.226", "Ge 5.344 5.415 45.582", "Ni 1.542 9.377 48.861", "Ni 4.250 6.710 50.478", "Ni -3.991 6.006 50.496", "Ni -1.157 3.136 48.873", "Si 2.555 7.278 48.860", "Ge -2.269 4.440 50.534", "Si 0.532 2.556 50.523", "Ge 5.370 5.393 48.862", "Ni 1.543 9.376 52.151", "Ni 4.260 6.707 53.794", "Ni -3.974 6.005 53.794", "Ni -1.142 3.126 52.151", "Si 2.580 7.275 52.151", "Ge -2.255 4.431 53.794", "Si 0.537 2.557 53.794", "Ge 5.373 5.402 52.151"], "doped": ["Si -1.590 3.885 7.727", "Ge 1.138 6.714 7.681", "Si -0.009 8.303 9.035", "Si -1.343 6.915 10.407", "Ge -2.717 5.565 8.983", "Ge -4.162 4.165 10.382", "Si -0.034 11.051 11.784", "Si -1.362 9.666 13.173", "Ge -2.752 8.291 11.778", "Ge 1.350 1.350 13.166", "Si -0.030 2.733 14.561", "Si 4.189 6.894 15.948", "Ge 2.803 5.513 14.554", "Ge 1.357 4.123 15.945", "Si -0.028 5.507 17.335", "Ge -2.744 2.734 17.335", "Si -1.590 9.435 7.726", "Ge 1.139 1.164 7.682", "Si -0.009 2.753 9.036", "Si -1.344 1.365 10.407", "Ge 2.831 5.565 8.982", "Ge 1.386 4.165 10.382", "Si -0.033 5.503 11.784", "Si -1.362 4.117 13.172", "Ge 2.796 8.291 11.778", "Ge 1.350 6.899 13.166", "Si -0.030 8.282 14.561", "Si -1.360 6.894 15.948", "Ge -2.746 5.513 14.554", "Ge 1.357 9.671 15.945", "Si 5.521 5.507 17.336", "Ge -2.744 8.284 17.335", "H -2.657 2.882 7.496", "H -1.137 4.275 6.367", "H 0.102 5.608 7.451", "H 1.543 7.179 6.284", "H -2.655 8.431 7.496", "H -1.137 9.824 6.365", "H -5.445 5.607 7.450", "H 1.546 1.631 6.285", "Si -1.357 4.119 18.724", "Ge 1.358 6.894 18.724", "Si -0.026 8.281 20.114", "Si -1.356 6.891 21.501", "Ge -2.742 5.506 20.112", "Ge 1.361 9.667 21.502", "Si 5.526 5.505 22.891", "Si -1.351 9.664 24.279", "Ge -2.739 8.277 22.892", "Ge 1.362 1.341 24.282", "Si -0.020 2.731 25.671", "Si -1.354 1.338 27.050", "Ge 2.810 5.500 25.665", "Ge 1.368 4.116 27.062", "Si -0.021 5.508 28.444", "Ge -2.731 2.715 28.452", "Si -1.357 9.668 18.725", "Ge 1.358 1.346 18.723", "Si -0.025 2.732 20.114", "Si -1.355 1.343 21.502", "Ge 2.807 5.506 20.113", "Ge 1.361 4.117 21.504", "Si -0.025 5.505 22.891", "Si -1.353 4.117 24.282", "Ge -2.739 2.730 22.892", "Ge 1.361 6.891 24.280", "Si -0.020 8.280 25.671", "Si -1.351 6.891 27.054", "Ge -2.740 5.501 25.673", "Ge 1.365 9.661 27.069", "Si 5.520 5.507 28.445", "Ge -2.730 8.274 28.451", "Si -1.342 4.111 29.828", "Ge 1.361 6.885 29.846", "Si -0.009 8.292 31.234", "Si -1.366 6.876 32.555", "Ge -2.751 5.481 31.201", "Ge 1.385 9.663 32.655", "Si 5.525 5.563 33.985", "Si -1.238 9.605 35.321", "Ge -2.707 8.190 34.037", "Ge 1.345 1.315 35.484", "Sb 2.526 5.172 36.830", "Si -1.349 9.667 29.841", "Ge 1.357 1.343 29.833", "Si -0.005 2.745 31.233", "Si -1.352 1.343 32.574", "Ge 2.798 5.482 31.237", "Ge 1.378 4.099 32.681", "Si -0.078 5.530 33.984", "Si -1.340 4.150 35.430", "Ge -2.674 2.709 34.029", "Ge 1.269 6.970 35.361", "Si 0.134 8.474 36.907", "Ge -3.015 5.182 36.874", "Ni 1.455 3.740 38.679", "Ni -1.296 6.712 40.694", "Ni 1.529 6.026 40.661", "Ni -1.051 8.656 39.048", "Si -2.996 7.421 39.215", "Ge 3.194 4.411 40.517", "Si 0.544 8.165 40.624", "Ge -0.143 5.337 39.099", "Ni 1.547 3.843 42.308", "Ni -1.302 6.722 43.896", "Ni 1.553 6.018 43.950", "Ni -1.172 8.708 42.245", "Si -2.997 7.302 42.320", "Ge 3.282 4.436 43.936", "Si 0.512 8.125 43.938", "Ge -0.188 5.387 42.298", "Ni 1.533 9.323 38.592", "Ni 4.256 6.698 40.666", "Ni -4.022 6.042 40.669", "Ni -1.089 3.142 39.060", "Si 2.535 7.451 39.252", "Ge -2.366 4.435 40.534", "Si 0.539 2.615 40.619", "Ge -0.096 10.837 39.103", "Ni 1.545 9.390 42.311", "Ni 4.246 6.724 43.896", "Ni -3.997 6.018 43.953", "Ni -1.171 3.153 42.236", "Si 2.556 7.295 42.311", "Ge -2.269 4.432 43.934", "Si 0.512 2.577 43.935", "Ge 5.360 5.390 42.298", "Si 0.109 2.916 36.883", "Si -1.304 6.759 37.667", "Si 4.298 6.787 37.768", "Ni 1.519 3.839 45.587", "Ni -1.306 6.715 47.250", "Ni 1.555 6.014 47.201", "Ni -1.159 8.682 45.587", "Si -2.972 7.291 45.578", "Ge 3.281 4.444 47.227", "Si 0.519 8.111 47.226", "Ge -0.209 5.421 45.577", "Ni 1.539 3.831 48.855", "Ni -1.299 6.711 50.478", "Ni 1.557 6.008 50.495", "Ni -1.161 8.688 48.875", "Si -2.996 7.280 48.860", "Ge 3.277 4.441 50.534", "Si 0.532 8.108 50.521", "Ge -0.181 5.397 48.861", "Ni 1.543 3.827 52.151", "Ni -1.289 6.707 53.794", "Ni 1.575 6.005 53.794", "Ni -1.142 8.674 52.151", "Si -2.969 7.275 52.151", "Ge 3.293 4.431 53.794", "Si 0.537 8.106 53.794", "Ge -0.176 5.402 52.151", "Ni 1.518 9.387 45.590", "Ni 4.243 6.716 47.249", "Ni -3.993 6.014 47.201", "Ni -1.159 3.134 45.585", "Si 2.577 7.291 45.579", "Ge -2.267 4.442 47.226", "Si 0.520 2.562 47.224", "Ge 5.339 5.422 45.578", "Ni 1.539 9.380 48.854", "Ni 4.249 6.711 50.479", "Ni -3.992 6.008 50.494", "Ni -1.160 3.139 48.875", "Si 2.553 7.280 48.860", "Ge -2.272 4.441 50.534", "Si 0.531 2.559 50.521", "Ge 5.367 5.398 48.860", "Ni 1.543 9.376 52.151", "Ni 4.260 6.707 53.794", "Ni -3.974 6.005 53.794", "Ni -1.142 3.126 52.151", "Si 2.580 7.275 52.151", "Ge -2.255 4.431 53.794", "Si 0.537 2.557 53.794", "Ge 5.373 5.402 52.151"]}, "notes_on_the_results": {"warnings": ["In r²SCAN a site about halfway to the interior of Si₀.₅Ge₀.₅ differs from the like site there by −0.14 eV, so that reference depends on its depth or its neighbours."]}, "run_times": ["r²SCAN relaxation in our DFT code, 29 runs (178 atoms): 418 to 1,471 s each on 16 vCPUs (AMD EPYC).", "search of the dopant's sites with the learned potential PET-MAD (178 atoms): 921 s on 16 vCPUs (AMD EPYC).", "r²SCAN single point in our DFT code, 26 runs (2 to 178 atoms): 5 to 762 s each on 16 vCPUs (AMD EPYC).", "r²SCAN single point in our DFT code, 8 runs (178 to 356 atoms): 304 to 846 s each on 32 vCPUs (AMD EPYC).", "HSE06 single point in our DFT code, 6 runs (178 atoms): 374 to 1,238 s each on 60 vCPUs (AMD EPYC, Intel Xeon).", "HSE06 single point in our DFT code, 2 runs (2 atoms): 6 to 7 s each on 16 vCPUs (AMD EPYC).", "HSE06 single point in our DFT code, 6 runs (178 atoms): 225 to 290 s each on 32 vCPUs (AMD EPYC).", "r²SCAN relaxation in our DFT code, 6 runs (356 atoms): 300 to 1,078 s each on 32 vCPUs (AMD EPYC).", "r²SCAN band edges of a bulk crystal in our DFT code, 2 runs (4 atoms): 8 to 9 s each on 16 vCPUs (AMD EPYC).", "HSE06 band edges of a bulk crystal in our DFT code (4 atoms): 20 s on 16 vCPUs (AMD EPYC)."]}